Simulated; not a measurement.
{"formula": "Y5Ir2In4", "space_group": "Pbam", "property": "surface energy and work function", "of": {"face": "(0 1 0)", "terminations": ["In, with Y at 0.36 Å beneath it as cut", "Y, with In at 1.25 Å beneath it as cut"]}, "method": {"name": "r²SCAN on a slab", "program": "dft", "known_error": "In our r²SCAN tests, work functions were 0.2 eV too low on average and up to 0.7 (37 faces of 16 crystals), and five elements' mean surface energies within 21% of measurement; compounds' are untested."}, "notes": ["The surface stress is rough: in our test on one face of a metal, it went from 0.8 to 1.9 N/m with the mesh and the thickness.", "The cut breaks 27.3 Y–In (3.21 to 3.47 Å) and 6.8 Y–Y (3.50 to 3.69 Å) bonds per nm², for the two new faces together.", "The slab's two sides differ, so its energy and stress are their means, and any pair of numbers is in the order of the terminations.", "The slab is bare and stoichiometric. A learned potential (PET-OMat) chose its cut and starting positions, from which r²SCAN relaxed it, with its middle held. A reconstruction may have been missed, and no other thickness was tried.", "The values leave out spin–orbit coupling."], "values": {"mean_surface_energy_J_per_m2": 1.16, "work_function_eV": [3.59, 3.15], "mean_tensile_surface_stress_averaged_over_directions_N_per_m": 0.8, "outer_atoms_move_out_from_slab_middle_A": [{"In": -0.02}, {"Y": -0.2}]}, "structure": {"cell": {"a": 8.046, "b": 18.148, "c": 3.638}, "sites": [["Y", "2a", 0, 0, 0], ["Y", "4g", 0.1132, 0.4117, 0], ["Y", "4g", 0.2398, 0.2219, 0], ["Ir", "4h", 0.0129, 0.3041, 0.5], ["In", "4h", 0.0728, 0.8505, 0.5], ["In", "4h", 0.2093, 0.5687, 0.5]], "relaxed_in": "r²SCAN", "starting_structure": "a calculated one from the Materials Cloud three-dimensional crystals database, as copied in the data set Massive Atomic Diversity", "slab": {"atoms": 22, "thickness_A": 18.1, "surface_cell": {"a": 3.64, "b": 8.05, "gamma": 90.0}}}, "ground_state": {"method": "r²SCAN", "program": "dft", "energy_above_hull_meV_per_atom": 0, "magnetic_order": "none"}, "notes_on_the_results": {"notes": ["Another cut of this face gives 1.15 J/m²."]}, "run_times": {"this_property": ["The learned potential PET-OMat, first guess at the structure, which DFT may not use (22 atoms): 11 s on 4 vCPUs (AMD EPYC).", "The learned potential PET-OMat, screening and relaxations of candidate slabs, 3 runs (at most 112 atoms): from 46 s (1 face) to 4.3 min (14 faces) on 16 vCPUs, summing to 6.3 min.", "r²SCAN relaxation in a fixed cell, 6 runs (cell with vacuum): from 57 s (44 atoms, 30 k-points, 5 steps) to 4.8 min (88 atoms, 10 k-points, 6 steps) on 16 vCPUs, summing to 14 min.", "r²SCAN single point, 11 runs: from 44 s (22 atoms, 405 k-points) to 3.4 min (88 atoms, 24 k-points, cell with vacuum) on 16 vCPUs, summing to 16 min.", "Together these used 9.9 vCPU-hours.", "These runs were for 6 cuts of its faces together."]}}